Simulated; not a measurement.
{"formula": "ScFeCoSi2", "space_group": "I-4m2", "property": "band gap", "method": {"name": "HSE06, without phonons or spin–orbit coupling", "program": "dft", "known_error": "In our tests HSE06 closed several narrow gaps, of up to 0.3 eV, and an optical one of 0.75 eV. A zero can also be false where the real crystal has a lower symmetry."}, "notes": ["The remaining notes are on the crystal's structure and ground state.", "r²SCAN puts the magnetic metals Cr, Fe and Co too low in energy beside many of their compounds, so one that has been made can seem unstable, most of all where that element is among its competing phases."], "values": {"band_gap_eV": 0.0}, "structure": {"cell": {"a": 3.813, "c": 9.321}, "sites": [["Sc", "2a", 0, 0, 0], ["Fe", "2c", 0, 0.5, 0.25], ["Co", "2d", 0, 0.5, 0.75], ["Si", "4e", 0, 0, 0.3713]], "relaxed_in": "r²SCAN", "starting_structure": "a calculated one from the Alexandria database"}, "ground_state": {"method": "r²SCAN", "program": "dft", "energy_above_hull_meV_per_atom": 51, "band_gap_eV": 0.0, "magnetic_order": "none"}, "run_times": {"this_property": ["HSE06 single point with band energies (5 atoms, 243 k-points, bands at 8 k-points): 14 s on 16 vCPUs (AMD EPYC)."]}}